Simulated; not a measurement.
{"formula": "Zn2MnBr6", "space_group": "Ibam", "property": "magnetic ground state among collinear orders", "method": {"name": "r²SCAN+U+rVV10 (U = 1.7 eV on Mn)", "program": "dft", "known_error": "On oxides and halides with a U in our tests, it told rightly whether a magnet has a net moment or is an antiferromagnet in 158 of 184, missed measured ordered moments by 0.3 μB on average, and gave an order to 10 of 11 that really have none. Its competing phases and elements may have used any of our builds. Put on one zero, their energies agreed within 0.13 meV per atom in nine of ten, but about one magnetic run in fifty ended in another state."}, "notes": ["The moments are spins alone, and a site's is that within a sphere whose radius is about 0.4 of its atom's shortest bond.", "In our tests on five chlorides and bromides, the gap in r²SCAN with a U was up to 1.5 eV too narrow."], "caution": "Some of these results are doubtful; see the notes after them.", "structure": {"cell": {"a": 6.441, "b": 13.471, "c": 12.701}, "sites": [["Zn", "8j", 0.1168, 0.1787, 0], ["Mn", "4a", 0, 0, 0.25], ["Br", "8j", 0.247, 0.3485, 0], ["Br", "16k", 0.2366, 0.3922, 0.3428]], "relaxed_in": "r²SCAN+U+rVV10 (U = 1.7 eV on Mn)", "starting_structure": "a calculated one from the Alexandria database"}, "values": {"magnetic_order": "antiferromagnetic", "kind_of_order_is_decided_in_this_method": true, "net_moment_μB_per_formula_unit": 0.0, "site_moments_μB": {"Mn": [4.45, -4.45]}, "list_of_orders": [{"order": "spins opposed in all of the Mn–Mn pairs at 6.35 Å, none at 6.44 Å and none at 7.46 Å", "energy_meV_per_magnetic_atom": -1.7}, {"order": "spins opposed in all of the Mn–Mn pairs at 6.35 Å, all at 6.44 Å and half at 7.46 Å", "energy_meV_per_magnetic_atom": -1.7}, {"order": "the ground state's order (spins opposed in all of the Mn–Mn pairs at 6.35 Å, none at 6.44 Å and all at 7.46 Å)", "energy_meV_per_magnetic_atom": -1.7}, {"order": "spins opposed in half of the Mn–Mn pairs at 6.35 Å, none at 6.44 Å and half at 7.46 Å", "energy_meV_per_magnetic_atom": -0.9}, {"order": "parallel spins", "energy_meV_per_magnetic_atom": 0}]}, "ground_state": {"method": "r²SCAN+U+rVV10", "program": "dft", "energy_above_hull_meV_per_atom": 50}, "notes_on_the_results": {"notes": ["By their coarse meshes of k-points, the list's energies can be several meV off.", "The crystal's relaxation moved far from the starting structure.", "The crystal's relaxation began in space group C2/c with 18 atoms in the primitive cell, and ended within 0.03 Å of the higher symmetry of space group Ibam.", "Spins are opposed in all of the Mn–Mn pairs at 6.35 Å and in none at 6.44 Å. The spins form alternating (011) layers, 4.6 Å apart. With its spins parallel, the net moment is 5.00 μB per formula unit, which counts the spin outside the spheres too.", "No state is clearly lower than this one, of those found from 13 collinear starts. The list's distances and energies, per Mn, are from rougher runs with fewer k-points, on the structure relaxed from parallel spins. With the two compared states relaxed and with the full k-points, this state lies 1.7 meV per Mn below parallel spins. The list leaves out further states, from −0.9 up."]}}